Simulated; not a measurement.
{"formula": "Zr3MnNi8", "space_group": "R3m", "property": "magnetic ground state among collinear orders", "method": {"name": "r²SCAN", "program": "dft", "known_error": "On metals of V to Ni other than oxides and halides in our tests, it told rightly whether a magnet has a net moment or is an antiferromagnet in 82 of 96, made strong magnets' net moments 14% too large on average, and gave moments to 13 of 22 that have no magnetic order. Its competing phases and elements may have used any of our builds. Put on one zero, their energies agreed within 0.13 meV per atom in nine of ten, but about one magnetic run in fifty ended in another state."}, "notes": ["The moments are spins alone, and a site's is that within a sphere whose radius is about 0.4 of its atom's shortest bond.", "A label such as Zr1 counts that element's sites, in the structure's order.", "The polarisation is averaged over about 0.1 eV.", "Moments that are too large can reverse the polarisation's sign, as they do in iron.", "In our tests r²SCAN made most magnetic metals' net moments too large, a few by over half. A weak moment can be several times too large, and even a large one may not be real."], "caution": "Some of these results are doubtful; see the notes after them.", "structure": {"cell": {"a": 4.822, "c": 23.778}, "sites": [["Zr", "3a", 0, 0, 0], ["Zr", "3a", 0, 0, 0.1278], ["Zr", "3a", 0, 0, 0.516], ["Mn", "3a", 0, 0, 0.6373], ["Ni", "3a", 0, 0, 0.3188], ["Ni", "3a", 0, 0, 0.8188], ["Ni", "9b", 0.1663, 0.8337, 0.4024], ["Ni", "9b", 0.1685, 0.8315, 0.9026]], "relaxed_in": "r²SCAN", "starting_structure": "a calculated one from the Alexandria database"}, "values": {"magnetic_order": "ferromagnetic", "kind_of_order_is_decided_in_this_method": true, "net_moment_μB_per_formula_unit": 5.08, "magnetisation_T": 0.37, "site_moments_μB": {"Zr1": -0.08, "Zr2": -0.09, "Zr3": -0.1, "Mn": 3.94, "Ni1": 0.38, "Ni2": 0.19, "Ni3": 0.15, "Ni4": 0.29}, "spin_polarisation_at_fermi_level_percent": 5, "list_of_orders": [{"order": "parallel spins", "energy_meV_per_magnetic_atom": 0}, {"order": "spins opposed in none of the Mn–Mn pairs at 4.82 Å and half at 8.40 Å", "energy_meV_per_magnetic_atom": 18.9}, {"order": "spins opposed in none of the Mn–Mn pairs at 4.82 Å and all at 8.40 Å", "energy_meV_per_magnetic_atom": 34}, {"order": "spins opposed in 2/3 of the Mn–Mn pairs at 4.82 Å and 2/3 at 8.40 Å", "energy_meV_per_magnetic_atom": 96}]}, "ground_state": {"method": "r²SCAN", "program": "dft", "energy_above_hull_meV_per_atom": 12}, "notes_on_the_results": {"notes": ["By their coarse meshes of k-points, the list's energies can be several meV off.", "This is the lowest state found from six collinear starts. The list's distances and energies, per Mn, are from rougher runs with fewer k-points, on the structure relaxed from parallel spins. With the full k-points, and relaxed only where that promised a gain, the best other state of short period (spins opposed in none of the pairs at 4.82 Å and all at 8.40 Å) lies 37 meV per Mn higher. An order that turns over less often, as with two layers up and two down, or unevenly, as with one spin in four, lies closer to parallel spins, at +19.3 meV per Mn with the full k-points, but isn't counted as the best other state. The list leaves out further states, from +116 up."]}}